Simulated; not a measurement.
{"guest": "Sb", "face": "ZrSi₂(021)", "about": "Sb in place of Zr, from the face inwards. That bears on whether it gathers at the face of a growing film of ZrSi2, or is buried in it. The face was cut from the crystal with a = 3.70, b = 14.79, c = 3.67 Å, with Si outermost.", "method": "Plane-wave PAW DFT in VASP 6.6.1, with its usual datasets at 450 eV. rev-vdW-DF2 made the structures, from the proposals of the learned potential PET-MAD. RPBE, BEEF-vdW and r²SCAN+rVV10 are single points on those, with all lengths scaled to each one's own lattice. The face is an ideal one, in a small cell with no other defect, and energies are electronic unless they say otherwise. The slab is Zr16Si32, 12.2 Å thick with its lowest 16 atoms held, in a cell of 0.61 nm² by 25.7 Å. Its k-mesh is 3×3 for structures and 4×5 shifted for energies, which are extrapolated from a Gaussian smearing of 0.2 eV, and have a dipole correction. The slab's runs have no spin, and each state was tested for a magnet from one start in rev-vdW-DF2. Against rev-vdW-DF2's, lengths are +0.7% in RPBE, +0.0% in BEEF-vdW, -0.2% in r²SCAN+rVV10. The guest is counted from SbH3 less 3/2 H2, in the gas, and the atom that it replaces from solid Zr, which needn't be in equilibrium with this compound.", "search": "One Zr atom was replaced in each of 3 of its planes. At each site, PET-MAD relaxed 32 starts up to 1.5 Å off the site, and DFT the lowest one or two that stayed within 2.4 Å of it and left the other atoms on theirs. Any structure in which whole planes of the film had slid was set aside, even if lower, since these values are for the unfaulted film. The guest may be lower between the atoms, on top of the face, or where a neighbour has filled the site, none of which is sought here, and nor is any barrier.", "known_errors": ["Our check against measurements, mostly quoted ones, had only lone atoms in pure metals, with no halogen and only two on a lattice site. It added the interstitials' zero-point energies. For the deepest H's energy against the enthalpy of solution in the bulk, in 14 cases (H), rev-vdW-DF2 was off by a mean 0.11 eV (24% of their mean size), and by 21% in the changes between them, which met our mark. The first figure is 42% in RPBE, 52% in BEEF-vdW and 23% in r²SCAN+rVV10. For the face's state against the deepest, beside the enthalpy of segregation, in 15 cases (C, S, Si and H), rev-vdW-DF2 was off by a mean 0.29 eV (23% of their mean size), and by 56% in the changes between them, which missed our mark. The first figure is 25% in RPBE, 25% in BEEF-vdW and 30% in r²SCAN+rVV10. Those on a lattice site were off by 0.70 eV (50%) and 0.75 eV (79%), against measurements that we had marked beforehand as weak.", "In random samples, the differences between a case's states and tops moved by a mean 0.01 eV (1% of their mean size) and at most 0.10 eV, in 174 cases, with two more k-points each way in rev-vdW-DF2. Lone atoms' formation energies then moved by a mean 0.01 eV (1% of their mean size) and at most 0.14 eV, in 171 cases. The Bader charges' grid wasn't tested.", "Our DFT code, a second code with its own datasets, differed on the energies between states and tops by a mean 0.02 eV (1% of their mean size) and at most 0.14 eV, in 122 cases, and in r²SCAN+rVV10 by a mean 0.02 eV (1% of their mean size) and at most 0.15 eV, in 122 cases. It didn't repeat the formation energies.", "On lattice sites, a larger slab moved those differences in rev-vdW-DF2 by a mean 0.11 eV (13% of their mean size) and at most 0.53 eV, in 18 cases, and the formation energies by a mean 0.09 eV (5% of their mean size) and at most 0.59 eV, in 20 cases.", "Between the atoms, a larger slab moved those differences in rev-vdW-DF2 by a mean 0.08 eV (4% of their mean size) and at most 0.37 eV, in 9 cases, and the formation energies by a mean 0.05 eV (4% of their mean size) and at most 0.20 eV, in 9 cases.", "With three times the starts, on the same potential, 1 of 119 states and 1 of 15 tops were new or over 0.05 eV lower."], "sites": [{"site_under_the_outermost_atoms_Å": 1.1, "the_guest_lies": "beside or over the vacancy, rather than in it", "formation_energy_eV": {"rev-vdW-DF2": 1.43, "RPBE": 1.81, "BEEF-vdW": 1.53, "r²SCAN+rVV10": 1.76, "range": "0.38 eV, 23% of their mean size", "signs": "agree"}, "energy_over_that_at_4.6_Å_eV": {"rev-vdW-DF2": -1.96, "RPBE": -1.98, "BEEF-vdW": -2.1, "r²SCAN+rVV10": -2.16, "range": "0.20 eV, 10% of their mean size", "signs": "agree"}, "in_rev-vdW-DF2": {"move_off_the_site_Å": 1.99, "height_over_the_clean_face's_outermost_atoms_Å": 0.9, "nearest_neighbours_Å": {"Si": [2.7, 2.71, 2.73]}, "bader_charge_e": 0.11, "largest_move_of_a_film_atom_Å": 0.5, "it_and_its_neighbours_Å": "Sb 0.00 0.00 0.90; Si 2.19 -1.29 -0.02; Si 1.37 2.14 -0.03; Si -2.17 -0.47 -0.69"}}, {"site_under_the_outermost_atoms_Å": 4.3, "the_guest_lies": "in the site", "formation_energy_eV": {"rev-vdW-DF2": 3.6, "RPBE": 3.99, "BEEF-vdW": 3.82, "r²SCAN+rVV10": 4.16, "range": "0.56 eV, 14% of their mean size", "signs": "agree"}, "energy_over_that_at_4.6_Å_eV": {"rev-vdW-DF2": 0.22, "RPBE": 0.2, "BEEF-vdW": 0.18, "r²SCAN+rVV10": 0.24, "range": "0.06 eV, 29% of their mean size", "signs": "agree"}, "in_rev-vdW-DF2": {"move_off_the_site_Å": 0.48, "height_over_the_clean_face's_outermost_atoms_Å": -4.22, "nearest_neighbours_Å": {"Si": [2.65, 2.74, 2.77, 2.79, 2.81, 2.9, 2.96, 2.99]}, "bader_charge_e": 0.22, "largest_move_of_a_film_atom_Å": 0.33, "it_and_its_neighbours_Å": "Sb 0.00 0.00 -4.22; Si -2.48 -0.58 -3.46; Si -1.96 1.58 -5.31; Si -1.07 -2.30 -5.31; Si 0.11 1.93 -2.20; Si 0.91 -1.74 -2.21; Si -0.62 -0.16 -7.04; Si 1.56 2.16 -5.52; Si 2.33 -1.34 -5.53"}}, {"site_under_the_outermost_atoms_Å": 4.6, "the_guest_lies": "in the site", "formation_energy_eV": {"rev-vdW-DF2": 3.38, "RPBE": 3.79, "BEEF-vdW": 3.64, "r²SCAN+rVV10": 3.92, "range": "0.54 eV, 15% of their mean size", "signs": "agree"}, "in_rev-vdW-DF2": {"move_off_the_site_Å": 0.64, "height_over_the_clean_face's_outermost_atoms_Å": -4.1, "nearest_neighbours_Å": {"Si": [2.68, 2.71, 2.78, 2.79, 2.8, 2.82, 3.04, 3.1]}, "bader_charge_e": 0.15, "largest_move_of_a_film_atom_Å": 0.55, "it_and_its_neighbours_Å": "Sb 0.00 0.00 -4.10; Si 1.20 2.32 -3.52; Si 2.07 -1.67 -3.57; Si 2.43 0.49 -5.36; Si -2.30 1.35 -3.26; Si 0.67 0.11 -1.38; Si -1.43 -2.28 -3.25; Si -0.66 1.62 -6.58; Si 0.14 -1.86 -6.57"}}], "doubts": ["Some of these results are doubtful; see the notes after them."], "notes_on_the_results": {"doubts": ["The state at 4.6 Å isn't the lowest that was found. A structure with one of the film's atoms moved by over 1.5 Å lies 0.51 eV lower, in rev-vdW-DF2 on the structures' mesh, and such structures weren't sought for themselves."]}, "run_times": ["rev-vdW-DF2 single points on a crystal at several volumes in VASP, 2 runs (2 to 6 atoms): 289 to 877 s each on 16 vCPUs (AMD EPYC, Intel Xeon).", "RPBE single points on a crystal at several volumes in VASP, 2 runs (2 to 6 atoms): 52 to 248 s each on 16 vCPUs (Intel Xeon).", "BEEF-vdW single points on a crystal at several volumes in VASP, 2 runs (2 to 6 atoms): 356 to 932 s each on 16 vCPUs (Intel Xeon).", "r²SCAN+rVV10 single points on a crystal at several volumes in VASP, 2 runs (2 to 6 atoms): 272 to 2,069 s each on 16 vCPUs (AMD EPYC).", "a search with the learned potential PET-MAD, 4 runs (48 atoms): 36 to 71 s each on 16 vCPUs (AMD EPYC).", "rev-vdW-DF2 relaxation of a slab in VASP, with the learned potential PET-MAD choosing the steps, 6 runs (48 atoms): 374 to 787 s each on 16 vCPUs (AMD EPYC, Intel Xeon).", "rev-vdW-DF2 single point on a slab in VASP, with Bader's charges by critic2, 4 runs (48 atoms): 431 to 566 s each on 16 vCPUs (AMD EPYC, Intel Xeon).", "RPBE, BEEF-vdW and r²SCAN+rVV10 single points on a slab in VASP, 4 runs (48 atoms): 1,352 to 2,317 s each on 16 vCPUs (AMD EPYC).", "rev-vdW-DF2 test for spin in VASP, 4 runs (48 atoms): 911 to 1,358 s each on 16 vCPUs (AMD EPYC, Intel Xeon).", "rev-vdW-DF2 relaxation of a molecule, and its single points in four functionals, in VASP, 2 runs (2 to 4 atoms): 132 to 213 s each on 16 vCPUs (AMD EPYC)."]}